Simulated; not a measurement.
{"title": "On MnCl₂(10-14), one Mn atom takes 2 py", "sort": "ligand addition", "process": "A model of a step in thermal atomic layer etching. Materials and reagents are varied systematically, so this pair needn't be a known or workable etch.", "surface": "MnCl₂(10-14). The reacting atom is one of the top Mn atoms, chosen for its low coordination. It starts with 5 Cl as neighbours, of which no Cl is terminal.", "notation": "Each energy is that of its equation's right side less the left, so it's negative where energy is released. What isn't in square brackets is a gas. py is pyridine.", "series": [{"series": "On chlorides, heavier halides and chlorinated surfaces, a metal atom takes 2 py", "what_changes": "the surface", "here": "MnCl₂(10-14)"}, {"series": "On the (10-14) face of a dichloride of the CdCl₂ type, a metal atom takes 2 py", "what_changes": "the compound", "here": "MnCl₂"}, {"series": "On MnCl₂(10-14), one Mn atom takes 2 of a neutral base", "what_changes": "the ligand", "here": "py"}, {"series": "On MnCl₂(10-14), one Mn atom takes one py after another", "what_changes": "their number", "here": 2}], "method": {"slab": "The slab was cut from the crystal, at r²SCAN+rVV10's lattice, as a stoichiometric and nonpolar one whose ending the learned potential PET-MAD chose. Both its sides were relaxed in r²SCAN+rVV10 before its lowest atoms were held. Its ions start in high spin, all parallel. The searches for lower electronic states keep that order, and no Hubbard U is used. For this record DFT relaxed all but the 18 held atoms of the slab's 72 (Mn₂₄Cl₄₈), in a periodic cell of 13.15 by 13.15 Å at 66° (1.58 nm²) that is 27.5 Å high.", "dft": "Plane-wave PAW DFT in our DFT code, with a cutoff of 570 eV (around which the plane waves fade out), the Γ point alone, Gaussian smearing of 0.02 eV and a dipole correction. Each gas is one molecule in a box, at the same cutoff. Structures were converged on r²SCAN+rVV10's own forces, to 0.03 eV/Å unless a doubt says otherwise, by our optimiser, in which a learned potential only chooses the next point. Each energy is then a single point with a search for lower electronic states, magnetic ones included. The values in HSE06-D3(BJ), rev-vdW-DF2, RPBE and ωB97M-V are such single points on r²SCAN+rVV10's structures, and not those methods' own minima or saddles. RPBE has no dispersion term, so can put a state that dispersion binds, as it does a large adsorbed molecule, far too high. The values on a finer k-mesh are single points on the same structures.", "search": "Each changed surface was searched with the potential PET-MAD-S 1.6, learned from r²SCAN without spin, with D3(BJ) added, in 144 to 480 relaxations from random starts, short hot dynamics, ligands placed anew and hops of anions. That potential was shown Mg in place of Mn. The lowest forms were then annealed and ranked again by a second learned potential, for further starts. Only forms in which every ligand is whole and bonded to the reacting atom, and no other metal atom has moved by over 1.6 Å, were counted. Those counts include a deeper search, from new starts and with more moves of anions, for the surface with 2 py on its Mn atom and the surface without its Mn atom and 2 Cl. The vacancy was also searched without the limit on moves, which gained 0.1 eV at most. Molecules' shapes and spins were searched with the learned potential OrbMol-v2. DFT relaxed the lowest one or few of each, and its own lowest is given. A lower form may exist.", "crystal": "The bulk crystal is MnCl₂ in the space group R-3m, relaxed in r²SCAN+rVV10, with a 7×7×7 mesh of k-points. It starts as a ferromagnet, and its largest moment in μB ends at 4.6 in HSE06-D3(BJ), 4.6 in RPBE, 4.5 in rev-vdW-DF2, 4.6 in r²SCAN+rVV10 and 4.6 in ωB97M-V."}, "known_errors": ["This sort of step hasn't been checked against measurements on surfaces.", "A search with twice the effort and another seed led DFT to a form of one of the changed surfaces over 0.1 eV lower in 11 of 46 repeated cases (by up to 1.33 eV). Those repeats were made without any deeper search. On halides, slabs with 1.5 to 2.1 times the atoms changed 12 cases' energies by 0.076 eV on average (2.1% of their mean size), and by at most 0.22. VASP, on the same structures and where it found the same total moments, changed 26 cases' energies by 0.035 eV on average (1.3% of their mean size), and by at most 0.18. A finer k-mesh changed 24 cases' energies by 0.007 eV on average (0.2% of their mean size), and by at most 0.08.", "With two or more ligands on the atom, one search alone can miss a far lower form. ", "Molecules and crystals passed our check of the changes between like cases, against measured or tabulated enthalpies, which include the vibrations that these energies lack. r²SCAN+rVV10's mean errors, with their shares of the enthalpies' mean size, were 0.17 eV (5%) for 19 sublimations of halides, 0.10 eV (9%) for 13 gaseous dimers and adducts, 0.31 eV (33%) for 9 gas reactions that each exchange two to four F for Cl (half of it from InF₃ alone) and 0.33 eV (35%) for 4 reactions that form gaseous acetylacetonates. In the first two groups its values mostly lie above the enthalpies. On r²SCAN+rVV10's structures the four shares were 4, 8, 50 and 52% in HSE06-D3(BJ); 11, 10, 39 and 46% in rev-vdW-DF2; 43, 42, 41 and 53% in RPBE; 4, 5, 35 and 24% in ωB97M-V.", "Energies are electronic ones, extrapolated to no smearing, with no zero-point, thermal or entropy terms and no spin–orbit coupling. They hold for this slab and coverage, and the slab's size wasn't varied for this case.", "These are differences between minima. No barrier was calculated, nor any decomposition of the ligands, and each gas is the one written molecule, though some would condense or form larger ones."], "values": [{"quantity": "energy to take up the last ligand", "definition": "[the surface with 1 py on its Mn atom] + pyridine → [the surface with 2 py on its Mn atom]", "eV": {"r²SCAN+rVV10": -0.51, "HSE06-D3(BJ)": -0.5, "rev-vdW-DF2": -0.49, "RPBE": 0.48, "ωB97M-V": -0.51, "r²SCAN+rVV10 on a finer k-mesh": -0.51}, "agreement": "The 4 methods with dispersion agree on the sign, and span 0.02 eV, or 4% of r²SCAN+rVV10's value. RPBE, without dispersion, has the opposite sign to r²SCAN+rVV10."}, {"quantity": "energy for the atom to leave with its ligands", "definition": "[the surface with 2 py on its Mn atom] → [the surface without its Mn atom and 2 Cl] + MnCl₂(py)₂", "eV": {"r²SCAN+rVV10": 2.19, "HSE06-D3(BJ)": 2.4, "rev-vdW-DF2": 1.77, "RPBE": -0.33, "ωB97M-V": 2.45, "r²SCAN+rVV10 on a finer k-mesh": 2.19}, "agreement": "The 4 methods with dispersion agree on the sign, and span 0.68 eV, or 31% of r²SCAN+rVV10's value. RPBE, without dispersion, has the opposite sign to r²SCAN+rVV10."}, {"quantity": "energy for the atom to leave as its plain halide", "definition": "[the starting surface] → [the surface without its Mn atom and 2 Cl] + MnCl₂", "eV": {"r²SCAN+rVV10": 2.81, "HSE06-D3(BJ)": 3.01, "rev-vdW-DF2": 2.31, "RPBE": 1.07, "ωB97M-V": 3.09, "r²SCAN+rVV10 on a finer k-mesh": 2.82}, "agreement": "The 4 methods with dispersion agree on the sign, and span 0.78 eV, or 28% of r²SCAN+rVV10's value. RPBE, without dispersion, has the same sign as r²SCAN+rVV10."}, {"quantity": "energy of the whole removal from this site", "definition": "[the starting surface] + 2 pyridine → [the surface without its Mn atom and 2 Cl] + MnCl₂(py)₂", "eV": {"r²SCAN+rVV10": 0.45, "HSE06-D3(BJ)": 0.69, "rev-vdW-DF2": 0.17, "RPBE": -0.4, "ωB97M-V": 0.69, "r²SCAN+rVV10 on a finer k-mesh": 0.46}, "agreement": "The 4 methods with dispersion agree on the sign, and span 0.52 eV, or 116% of r²SCAN+rVV10's value. RPBE, without dispersion, has the opposite sign to r²SCAN+rVV10."}, {"quantity": "energy of the whole removal from the bulk crystal", "definition": "[one Mn atom's share of the bulk crystal] + 2 pyridine → MnCl₂(py)₂", "eV": {"r²SCAN+rVV10": -0.07, "HSE06-D3(BJ)": 0.09, "rev-vdW-DF2": -0.25, "RPBE": -0.61, "ωB97M-V": 0.07}, "agreement": "The 4 methods with dispersion disagree on the sign, and span 0.34 eV. RPBE, without dispersion, has the same sign as r²SCAN+rVV10."}], "notes": ["In the search for the surface with 2 py on its Mn atom, the learned potential met a form 0.81 eV below its own lowest, in which a ligand was no longer bonded to the reacting atom, and which DFT didn't calculate. That form was passed over, so the state may be metastable.", "With 2 py, 1 of the surface's own Cl has gone to a new site, and that state's energy includes this, on which the methods can differ much."], "states": {"about": "All of these are r²SCAN+rVV10's, unless a key names another method. An atom's number is its place in the cell, and a bonded neighbour is any atom within about 1.3 times the sum of the covalent radii. Atoms' moments are Hirshfeld's. A slab's gap and edges are those of the whole thin slab at its k-points, surface states and underside included, so they aren't the material's own. Where a molecule has no bound empty level, its LUMO is a state of its box. The dipole is the whole cell's, and is positive where its positive end is on top. Numbers differ from state to state. Positions are those of the reacting atom, its ligands and their bonded neighbours, or of the atoms around a vacancy, with the vacuum along +z.", "each": [{"state": "the starting surface", "formula": "Mn₂₄Cl₄₈", "bonded_neighbours_Å": {"Mn10": "Cl62 2.41, Cl61 2.41, Cl28 2.46, Cl59 2.59, Cl60 2.59"}, "bonds_that_tie_it_to_the_surface_Å": {"Mn10": [2.41, 2.41, 2.46, 2.59, 2.59]}, "bader_charges_e": {"Mn10": 1.41}, "moments_muB": {"cell": 120.0, "Mn10": 4.63, "sizes on the other Mn": "4.61 to 4.63"}, "gap_eV": {"r²SCAN+rVV10": 2.5, "HSE06-D3(BJ)": 4.2}, "band_edges_from_the_vacuum_eV": {"r²SCAN+rVV10": {"highest_filled": -6.2, "lowest_empty": -3.71}, "HSE06-D3(BJ)": {"highest_filled": -7.09, "lowest_empty": -2.89}}, "dipole_e_Å": 0.0, "positions_Å": "Mn10 12.88 0.41 13.81; Cl28 13.06 0.14 11.37; Cl59 15.41 -0.12 13.95; Cl60 12.34 -2.12 13.95; Cl61 13.61 2.65 14.31; Cl62 10.54 0.65 14.31"}, {"state": "the surface with 1 py on its Mn atom", "formula": "Mn₂₄C₅H₅NCl₄₈", "other_starts_relaxed_by_dft_lie_higher_by_eV": [0.12], "bonded_neighbours_Å": {"Mn10": "N73 2.20, Cl62 2.46, Cl61 2.46, Cl28 2.58, Cl60 2.67, Cl59 2.68"}, "bonds_that_tie_it_to_the_surface_Å": {"Mn10": [2.46, 2.46, 2.58, 2.67, 2.68]}, "ligands'_bonds_to_metal_atoms_Å": ["py: N73–Mn10 2.20"], "rise_from_its_starting_place_Å": 0.31, "bader_charges_e": {"Mn10": 1.44, "N73": -1.34, "sum over the ligands": 0.08}, "moments_muB": {"cell": 120.0, "Mn10": 4.6, "sizes on the other Mn": "4.60 to 4.63"}, "gap_eV": {"r²SCAN+rVV10": 2.5, "HSE06-D3(BJ)": 4.12}, "dipole_e_Å": 0.93}, {"state": "the surface with 2 py on its Mn atom", "formula": "Mn₂₄C₁₀H₁₀N₂Cl₄₈", "other_starts_relaxed_by_dft_lie_higher_by_eV": [0.01, 0.12, 0.12, 0.17, 0.22], "bonded_neighbours_Å": {"Mn10": "N84 2.16, N73 2.23, Cl60 2.52, Cl62 2.54, Cl61 2.61"}, "bonds_that_tie_it_to_the_surface_Å": {"Mn10": [2.52, 2.54, 2.61]}, "ligands'_bonds_to_metal_atoms_Å": ["py: N73–Mn10 2.23", "py: N84–Mn10 2.16"], "rise_from_its_starting_place_Å": 0.75, "bader_charges_e": {"Mn10": 1.45, "N73": -1.35, "N84": -1.35, "sum over the ligands": 0.14}, "moments_muB": {"cell": 120.0, "Mn10": 4.6, "sizes on the other Mn": "4.58 to 4.63"}, "gap_eV": {"r²SCAN+rVV10": 2.33, "HSE06-D3(BJ)": 4.01}, "band_edges_from_the_vacuum_eV": {"r²SCAN+rVV10": {"highest_filled": -5.16, "lowest_empty": -2.83}, "HSE06-D3(BJ)": {"highest_filled": -6.1, "lowest_empty": -2.09}}, "dipole_e_Å": 0.75, "positions_Å": "Mn10 12.98 -0.22 14.56; Cl60 10.51 0.18 14.83; Cl61 15.55 -0.22 14.07; Cl62 12.26 -2.57 13.92; N73 13.34 -1.09 16.58; C74 14.53 -1.01 17.18; C75 14.82 -1.68 18.36; C76 13.84 -2.47 18.94; C77 12.60 -2.55 18.32; C78 12.39 -1.85 17.15; H79 15.27 -0.37 16.72; H80 15.80 -1.57 18.81; H81 14.03 -3.02 19.85; H82 11.80 -3.15 18.74; H83 11.44 -1.88 16.64; N84 13.16 1.85 15.17; C85 12.87 2.17 16.44; C86 13.05 3.44 16.95; C87 13.54 4.43 16.11; C88 13.82 4.12 14.79; C89 13.61 2.82 14.35; H90 12.50 1.36 17.06; H91 12.83 3.64 17.99; H92 13.71 5.44 16.48; H93 14.18 4.86 14.10; H94 13.79 2.54 13.32"}, {"state": "pyridine", "formula": "C₅H₅N", "bader_charges_e": {"N1": -1.24}}, {"state": "the surface without its Mn atom and 2 Cl", "formula": "Mn₂₃Cl₄₆", "bonded_neighbours_Å": {"Cl27": "Mn22 2.41, Mn23 2.41", "Cl58": "Mn21 2.30, Mn22 2.53", "Cl59": "Mn14 2.30, Mn23 2.53", "Mn22": "Cl27 2.41, Cl58 2.53, Cl52 2.53, Cl57 2.61, Cl48 2.61, Cl46 2.66", "Mn23": "Cl27 2.41, Cl59 2.53, Cl52 2.53, Cl44 2.61, Cl55 2.61, Cl50 2.66", "Mn21": "Cl58 2.30, Cl63 2.35, Cl57 2.43, Cl56 2.44", "Mn14": "Cl59 2.30, Cl60 2.35, Cl44 2.43, Cl45 2.44"}, "moments_muB": {"cell": 115.0, "sizes on the other Mn": "4.60 to 4.63"}, "gap_eV": {"r²SCAN+rVV10": 2.47, "HSE06-D3(BJ)": 4.17}, "dipole_e_Å": 0.17, "positions_Å": "Mn14 9.83 -2.12 13.86; Mn21 16.43 2.19 13.86; Mn22 15.44 -0.28 11.58; Mn23 12.49 -2.21 11.58; Cl27 13.07 0.13 11.41; Cl58 15.49 0.10 14.08; Cl59 12.12 -2.10 14.08"}, {"state": "MnCl₂(py)₂", "formula": "MnC₁₀H₁₀N₂Cl₂", "other_starts_relaxed_by_dft_lie_higher_by_eV": [0.14], "bonded_neighbours_Å": {"Mn1": "N4 2.19, N15 2.19, Cl2 2.27, Cl3 2.27"}, "bader_charges_e": {"Mn1": 1.38, "Cl2": -0.75, "Cl3": -0.75, "N4": -1.34, "N15": -1.34}, "moments_muB": {"molecule": 5.0, "Mn1": 4.54, "Cl2": 0.13, "Cl3": 0.13}, "homo_lumo_gap_eV": {"r²SCAN+rVV10": 2.06, "HSE06-D3(BJ)": 3.49}, "positions_Å": "Mn1 8.25 9.11 11.62; Cl2 6.42 10.29 10.93; Cl3 8.90 7.51 13.08; N4 9.67 10.71 12.04; C5 10.78 10.47 12.75; C6 11.72 11.45 13.03; C7 11.50 12.74 12.55; C8 10.35 12.99 11.82; C9 9.46 11.95 11.58; H10 10.89 9.45 13.11; H11 12.60 11.21 13.61; H12 12.21 13.53 12.75; H13 10.13 13.98 11.43; H14 8.54 12.10 11.03; N15 9.01 8.32 9.72; C16 8.58 8.82 8.55; C17 9.05 8.35 7.34; C18 9.99 7.34 7.33; C19 10.43 6.82 8.54; C20 9.91 7.34 9.71; H21 7.83 9.60 8.63; H22 8.67 8.78 6.42; H23 10.37 6.95 6.39; H24 11.16 6.02 8.57; H25 10.21 6.96 10.69"}, {"state": "MnCl₂", "formula": "MnCl₂", "bonded_neighbours_Å": {"Mn1": "Cl2 2.16, Cl3 2.16"}, "bader_charges_e": {"Mn1": 1.31, "Cl3": -0.66}, "moments_muB": {"molecule": 5.0, "Mn1": 4.75, "Cl2": 0.13, "Cl3": 0.13}}]}, "run_times": ["r²SCAN+rVV10 relaxation in our DFT code, with the learned potential PET-MAD choosing the steps, 11 runs (69 to 94 atoms): 179 to 1,229 s each on 16 vCPUs (AMD EPYC, Intel Xeon).", "r²SCAN+rVV10 single point in our DFT code, with a search for lower electronic states, 16 runs (69 to 94 atoms): 123 to 1,147 s each on 16 vCPUs (AMD EPYC, Intel Xeon, Intel Xeon 6975P-C).", "search for low forms with the learned potential PET-MAD and D3(BJ), 7 runs (69 to 94 atoms): 584 to 1,498 s each on 16 vCPUs (AMD EPYC, Intel Xeon).", "search for low forms with the learned potential PET-MAD and D3(BJ) (72 atoms): 858 s on 32 vCPUs (AMD EPYC).", "rev-vdW-DF2 single point in our DFT code, with a search for lower electronic states, 5 runs (69 to 94 atoms): 45 to 123 s each on 16 vCPUs (AMD EPYC, Intel Xeon).", "RPBE single point in our DFT code, with a search for lower electronic states, 5 runs (69 to 94 atoms): 33 to 70 s each on 16 vCPUs (AMD EPYC).", "HSE06-D3(BJ) single point in our DFT code, with a search for lower electronic states, 3 runs (69 to 72 atoms): 20 to 24 s each on one H200.", "ωB97M-V single point in our DFT code, with a search for lower electronic states, 2 runs (69 to 72 atoms): 53 to 66 s each on one H200.", "anneals by molecular dynamics, and relaxations with a learned potential, and not DFT, 4 runs (69 to 94 atoms): 101 to 120 s each on one shared H100.", "HSE06-D3(BJ) single point in our DFT code, with a search for lower electronic states, 2 runs (83 to 94 atoms): 25 to 39 s each on one H100.", "ωB97M-V single point in our DFT code, with a search for lower electronic states, 3 runs (69 to 94 atoms): 62 to 73 s each on one H100.", "search for a molecule's low forms with the learned potential OrbMol-v2, 3 runs (3 to 25 atoms): 31 to 230 s each on 8 vCPUs (AMD EPYC, Intel Xeon).", "r²SCAN+rVV10 relaxation of a molecule in our DFT code, with the learned potential OrbMol-v2 choosing the steps, 4 runs (3 to 25 atoms): 59 to 451 s each on 16 vCPUs (AMD EPYC, Intel Xeon).", "r²SCAN+rVV10 single point of a molecule in our DFT code, with a search for lower electronic states, 4 runs (3 to 11 atoms): 61 to 139 s each on 8 vCPUs (AMD EPYC, Intel Xeon).", "rev-vdW-DF2 single point of a molecule in our DFT code, with a search for lower electronic states, 2 runs (3 to 11 atoms): 30 to 35 s each on 8 vCPUs (AMD EPYC).", "RPBE single point of a molecule in our DFT code, with a search for lower electronic states, 2 runs (3 to 11 atoms): 16 to 20 s each on 8 vCPUs (AMD EPYC).", "HSE06-D3(BJ) single point of a molecule in our DFT code, with a search for lower electronic states (11 atoms): 37 s on 8 vCPUs (AMD EPYC).", "ωB97M-V single point of a molecule in our DFT code, with a search for lower electronic states (11 atoms): 92 s on 8 vCPUs (AMD EPYC).", "r²SCAN+rVV10 single point of a molecule in our DFT code, with a search for lower electronic states, 3 runs (25 atoms): 128 to 204 s each on 16 vCPUs (AMD EPYC, Intel Xeon 6975P-C).", "rev-vdW-DF2 single point of a molecule in our DFT code, with a search for lower electronic states (25 atoms): 203 s on 16 vCPUs (Intel Xeon).", "RPBE single point of a molecule in our DFT code, with a search for lower electronic states (25 atoms): 83 s on 16 vCPUs (AMD EPYC).", "HSE06-D3(BJ) single point of a molecule in our DFT code, with a search for lower electronic states (25 atoms): 15 s on one H100.", "ωB97M-V single point of a molecule in our DFT code, with a search for lower electronic states (25 atoms): 42 s on one H100.", "HSE06-D3(BJ) single point of a molecule in our DFT code, with a search for lower electronic states (3 atoms): 15 s on one H200.", "ωB97M-V single point of a molecule in our DFT code, with a search for lower electronic states (3 atoms): 23 s on one H200.", "r²SCAN+rVV10 single point of the bulk crystal in our DFT code, with a search for lower electronic states (3 atoms): 7 s on 16 vCPUs (AMD EPYC).", "rev-vdW-DF2 single point of the bulk crystal in our DFT code, with a search for lower electronic states (3 atoms): 6 s on 16 vCPUs (AMD EPYC).", "RPBE single point of the bulk crystal in our DFT code, with a search for lower electronic states (3 atoms): 6 s on 16 vCPUs (AMD EPYC).", "HSE06-D3(BJ) single point of the bulk crystal in our DFT code, with a search for lower electronic states (3 atoms): 14 s on one H100.", "ωB97M-V single point of the bulk crystal in our DFT code, with a search for lower electronic states (3 atoms): 23 s on one H200."]}